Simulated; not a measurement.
{"formula": "La3Si2O", "space_group": "C2/c", "property": "relaxed structure and formation energy", "method": {"name": "r²SCAN", "program": "dft", "known_error": "On alloys and other crystals with few anions or none in our tests, it missed measured formation enthalpies by 0.05 eV per atom and volumes by 1.5% on average. Its competing phases and elements may have used one too. Put on one zero, their energies agreed within 0.13 meV per atom in nine of ten, but about one magnetic run in fifty ended in another state."}, "notes": ["A learned potential took the relaxation's first steps, and DFT finished it. No distortion of lower symmetry was looked for, except any that an order of spins or orbitals brings, so the crystal may be unstable against one.", "The hull is built from a list of measured and predicted phases of these elements, in the same method. Most of those were relaxed by a learned potential and then loosely by DFT, which in a few left the potential's cell as it was.", "The states at the Fermi level are averaged over about 0.1 eV.", "A label such as La1 counts that element's sites, in the structure's order.", "The formation energy is relative to double hcp La, diamond Si and O₂ molecules.", "Our list of phases has no other structure of this formula, so none was compared."], "structure": {"cell": {"a": 12.265, "b": 6.278, "c": 8.053, "beta": 101.65}, "sites": [["La", "4e", 0, 0.0947, 0.25], ["La", "8f", 0.1454, 0.3918, 0.6501], ["Si", "8f", 0.1756, 0.1297, 0.0185], ["O", "4e", 0, 0.453, 0.25]], "relaxed_in": "r²SCAN", "before_relaxation": {"source": "a calculated one from the Alexandria database", "space_group": "C2/c", "cell": {"a": 12.281, "b": 6.257, "c": 8.039, "beta": 101.29}, "sites": [["La", "4e", 0, 0.095, 0.25], ["La", "8f", 0.1464, 0.391, 0.6511], ["Si", "8f", 0.1753, 0.1286, 0.0185], ["O", "4e", 0, 0.4543, 0.25]]}}, "values": {"formation_energy_eV_per_atom": -1.505, "energy_above_hull_meV_per_atom": 84, "cohesive_energy_eV_per_atom": 5.5, "band_gap_eV": 0.0, "states_at_fermi_level_per_eV_per_atom": 0.55, "unenhanced_sommerfeld_coefficient_mJ_per_K2_per_mol_of_atoms": 1.29, "density_g_per_cm3": 5.35, "volume_Å3_per_atom": 25.3, "magnetic_order": "none", "dimensions_of_bonding": 3, "is_polar": false, "nearest_neighbours_Å": {"La–O": 2.25, "Si–Si": 2.43}, "neighbours": {"La1": "1 O at 2.25 Å, 4 Si (2 at 3.07 and 2 at 3.13 Å) and 6 La (2 at 3.71, 2 at 3.84 and 2 at 3.85 Å)", "La2": "1 O at 2.31 Å, 5 Si at 3.10 to 3.48 Å and 3 La (1 at 3.71, 1 at 3.84 and 1 at 3.85 Å)", "Si": "1 Si at 2.43 Å and 6 La at 3.07 to 3.35 Å [1 more La at 3.48 Å]", "O": "3 La (1 at 2.25 and 2 at 2.31 Å) [OLa₃ trigonal plane]"}, "lowest_mixture_of_other_formulas": [{"formula": "La4Si3", "space_group": "I-43d", "share_of_atoms": 0.389, "formation_energy_eV_per_atom": -0.762, "structure_is_by_analogy": true}, {"formula": "LaSi", "space_group": "Cmcm", "share_of_atoms": 0.333, "formation_energy_eV_per_atom": -0.809, "structure_is_from": "the Materials Project"}, {"formula": "La2O3", "space_group": "P-3m1", "share_of_atoms": 0.278, "formation_energy_eV_per_atom": -3.683, "structure_is_from": "the Materials Project"}], "energy_above_that_mixture_meV_per_atom": 84}, "notes_on_the_results": {"notes": ["No lower state came from starting with parallel or opposed spins."]}, "run_times": {"relaxation_and_ground_state": ["The learned potential PET-MAD, first guess at the structure, which DFT may not use (12 atoms): 13 s on 4 vCPUs (AMD EPYC).", "r²SCAN single point, 7 runs (12 atoms): from 9 s (120 k-points, light settings) to 93 s (120 k-points, spin-polarised, light settings) on 4 vCPUs, summing to 4.7 min.", "r²SCAN single point, 3 runs: from 17 s (12 atoms, 288 k-points) to 40 s (12 atoms, 120 k-points, spin-polarised, light settings) on 16 vCPUs, summing to 74 s.", "r²SCAN single point, 2 runs (12 atoms, 120 k-points, spin-polarised, light settings): 3 s each on one H100 GPU.", "r²SCAN relaxation (12 atoms, 144 k-points, 6 steps): 81 s on 16 vCPUs (Intel Xeon).", "r²SCAN single point with band energies (12 atoms, 180 k-points, bands at 216 k-points): 26 s on 16 vCPUs (AMD EPYC).", "Together these used 68 vCPU-minutes and 7 s of an H100."]}}